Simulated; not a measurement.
{"formula": "Ba2Mg4InSi3", "space_group": "P-4m2", "property": "optical response and colour of a metal", "method": {"name": "r²SCAN", "program": "dft", "known_error": "In our tests on 21 metals, its reflectance near 633 nm missed the measured one by 4 percentage points in the median, but by 19 to 28 in copper, TiN and AuAl₂, and in an earlier test by 38 in VN."}, "notes": ["The spectrum is that of independent particles, without local fields or spin–orbit coupling. The free electrons' damping isn't calculated, but taken as 0.1 eV. The transitions between bands are smeared by 0.1 eV, and their lifetimes, which would smooth peaks and dips, are left out.", "A reflectance is a flat surface's at normal incidence, and the colour is that of its mirror reflection in daylight. They and ε are means over polarisations. The film is free-standing and has that mean ε, and the sunlight is AM1.5G. The sphere is far smaller than the wavelength, and a value for a range is a mean over photon energy. The dip is the lowest clear local minimum from 390 to 750 nm, and its place is only rough.", "The lowest plasmon is taken as the first energy at which ε₁ rises through zero with an ε₂ under 2, or under 5 if that zero is sharp. The strongest peak of energy loss can lie far higher. Over 8 eV ε₁ often grazes zero, so the plasmon can be many eV wide, and another zero could have counted. Its energy hasn't been tested against measurement."], "structure": {"cell": {"a": 4.655, "c": 11.671}, "sites": [["Ba", "2g", 0, 0.5, 0.2427], ["Mg", "1a", 0, 0, 0], ["Mg", "1b", 0.5, 0.5, 0], ["Mg", "2g", 0, 0.5, 0.6412], ["In", "1c", 0.5, 0.5, 0.5], ["Si", "1d", 0, 0, 0.5], ["Si", "2g", 0, 0.5, 0.8703]], "relaxed_in": "r²SCAN", "starting_structure": "a calculated one from the Alexandria database"}, "values": {"unscreened_plasma_energy_of_free_electrons_eV": 3.57, "least_unscreened_plasma_energy_over_polarisations_eV": 0.8, "polarisation_of_plasmon_and_onset": "across c", "lowest_plasmon_eV": 11.61, "interband_onset_eV": null, "reflectance_percent": {"450 nm": 49, "550 nm": 44, "633 nm": 39, "650 nm": 39}, "permittivity_at_633_nm": {"ε1": 10, "ε2": 12}, "dip_in_reflectance": {"wavelength_nm": 650, "reflectance_percent": 39}, "interband_ε2": {"0.5 eV": 12, "0.75 eV": 9.0, "1 eV": 11, "1.25 eV": 12, "1.5 eV": 10, "2 eV": 12, "3 eV": 19, "5 eV": 5.2}, "colour_CIELAB": {"L*": 72, "a*": -3, "b*": -6, "C*": 7}, "sunlight_absorbed_by_an_opaque_piece_percent": 52, "daylight_through_a_10_nm_film_percent": 27, "width_of_hyperbolic_range_eV": 0.49, "absorption_of_a_small_sphere_in_water_um2_per_um3": {"400 to 700 nm": 11, "700 to 1350 nm": 7.8}, "mean_interband_ε2_from_800_to_2500_nm": 11}, "ground_state": {"method": "r²SCAN", "program": "dft", "energy_above_hull_meV_per_atom": 56, "magnetic_order": "none"}, "notes_on_the_results": {"notes": ["The free electrons' plasma energy is 3.57 eV (4.3 across c and 0.8 along c). The plasmon is given for light polarised across c, where the crystal conducts best. That polarisation's ε₁ first rises through zero at 1.53 eV, but with an ε₂ of 10 that is too damped to count as a plasmon. The lowest zero that is sharp, or has little loss, is the plasmon at 11.61 eV.", "Up to 8 eV, the mean ε₂ of the transitions between bands has a local peak of 19 at 3.0 eV. For light polarised across c, the ε₂ of the transitions between bands is already over 1 at 0.3 eV, the lowest energy that is looked at, so no onset is given. A clear window, in which it stays under 1 just above the plasmon, is looked for only where the plasmon lies under 5 eV.", "At 633 nm, by axis, ε is 5.9 + 8.9i across c and 18 + 19i along c. Depending on the polarisation, it reflects 34% across c and 48% along c, a contrast of 15 points by the unrounded values.", "Between 0.5 and 5 eV, a small sphere of it in water absorbs with its most prominent peak at 1.56 eV, where its cross-section for each volume is 10 μm² per μm³ and ε is 0.52 + 10i for the polarisation that absorbs most. By 5 eV that cross-section has risen further, to 98. The sphere's plasmon needs ε₁ near −3.5 and a small ε₂.", "From 0.31 eV to 0.80 eV the crystal is hyperbolic: ε₁ is negative for one polarisation and positive for another, and in both larger in size than ε₂. The loss matters least at 0.73 eV, where ε is −22 + 14i across c and 12 + 7.9i along c. Its lower end is set by the positive ε₁, and just beyond it ε is 14 + 14i along c. Its upper end is set by the negative ε₁, and just beyond it ε is −14 + 15i across c."]}, "run_times": {"this_property": ["r²SCAN single point with independent-particle optics (10 atoms, 256 k-points, 128-point k-mesh for the optics, 123 bands, k·p interpolation between the k-points): 95 s on 4 vCPUs (Intel Xeon)."]}}